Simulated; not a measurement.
{"formula": "Mg3ZnSe4", "space_group": "P-43m", "property": "point defect", "of": {"defect": "Al on Mg's site"}, "method": {"name": "HSE06 supercell at one k-point, with the atoms held where r²SCAN+rVV10 left them after a search in PBEsol, and corrected for its size", "program": "VASP 6.6.1, with our DFT code for the band gap and the permittivities, and pydefect 0.10.1 for the correction", "known_error": "Twenty donors' levels were 0.13 eV from measured ones on average, but the eight deeper than 0.1 eV were 0.3 off and the worst 1.2."}, "notes": ["Charges from +1 to −1 were calculated, in a supercell of 48 atoms whose images lie 10.1 Å apart. There, at one mean-value k-point, away from Γ, VASP relaxed eleven defect structures with PBEsol, and then, with r²SCAN+rVV10, the best at each charge that the defect held. A relaxation stops, often at its first step in the second functional, once it is predicted to gain under 4 meV more in the first or 8 meV in the second, and that gain is counted. One that runs out of steps may have up to 50 meV left. The size correction (after Kumagai and Oba) uses a static permittivity of 7.3.", "Only the nearest neighbours are listed, so longer bonds may be left out.", "The remaining notes are on the crystal's structure and ground state.", "The gap in r²SCAN+rVV10 is typically 20 to 30% too narrow, by our tests."], "caution": "Some of these results are doubtful; see the notes after them.", "structure": {"cell": {"a": 5.857}, "sites": [["Mg", "3c", 0, 0.5, 0.5], ["Zn", "1a", 0, 0, 0], ["Se", "4e", 0.2434, 0.2434, 0.2434]], "relaxed_in": "r²SCAN+rVV10", "starting_structure": "a calculated one from the Alexandria database"}, "values": {"host_band_gap_eV": 3.25, "stable_charges": [1, 0], "transition_levels": [{"charges": "+1/0", "above_valence_band_eV": 3.2, "below_conduction_band_eV": 0.05, "kind": "shallow donor"}]}, "ground_state": {"method": "r²SCAN+rVV10", "program": "our DFT code", "energy_above_hull_meV_per_atom": 31, "magnetic_order": "none"}, "notes_on_the_results": {"notes": ["VASP then ran HSE06 on three of the defect's structures and on the perfect cell, with the atoms held. Those are the states that were stable in r²SCAN or might become so, and the hybrid hasn't tested any other charge. The valence-band top is the perfect cell's highest level, moved by r²SCAN's step from its k-point to the true top, and the gap of 3.2 eV is HSE06's by our DFT code.", "As the Fermi level rises through the gap, the defect's charge goes from +1 to 0. (+1/0) is shallow: no deeper state of its electron was found, and a hydrogen-like model with a calculated band mass of 0.2 free-electron masses binds it by roughly 0.052 eV. No negative state was found to be stable in the gap (though the crossing (+1/−1) lies only 0.24 eV inside the conduction band).", "Counting from the valence-band top, the study from r²SCAN+rVV10's energies, in the same gap, has (+1/0) shallow, about 0.052 eV from the conduction-band bottom by a hydrogen-like model.", "At a charge of +1, it has 4 Se at 2.42 Å, where Mg had 4 Se at 2.56 Å.", "A shallow level's depth isn't the hybrid's own, since the model takes its mass and permittivity from the study in r²SCAN. HSE06 often makes so wide a gap too narrow, by a few tenths of an eV or, in the widest, by over 2 eV, so levels may lie further from one edge or both than is given, and one just inside the true gap may be missed."]}, "run_times": {"this_property": ["Our DFT code, r²SCAN single point, 2 runs (8 atoms): 7 s (54 k-points) and 27 s (256 k-points) on 4 vCPUs.", "Our DFT code, r²SCAN single point with band energies, 3 runs (8 atoms): from 4 s (54 k-points, bands at 2 k-points) to 9 s (54 k-points, bands at 19 k-points) on 4 vCPUs, summing to 21 s.", "Our DFT code, HSE06 single point (8 atoms, 54 k-points): 9 s on 16 vCPUs (AMD EPYC).", "Our DFT code, r²SCAN DFPT Γ-point phonons, permittivity and Born charges with their ground state (8 atoms, 5×5×5 k-mesh, further k-points of its own for the field's response): 71 s on 4 vCPUs (Intel Xeon 6975P-C).", "pydefect, finite-size charge corrections, 18 runs: 2 to 3 s each on 4 vCPUs (AMD EPYC), summing to 41 s.", "Its runs, timed or not, include those on the perfect crystal, and the semilocal search for the defect's structures."]}}